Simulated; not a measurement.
{"formula": "Sr2MgPt", "space_group": "Cmcm", "property": "plasma frequency and Fermi velocity", "method": {"name": "r²SCAN", "program": "The DFT code and BoltzTraP2 26.3.1", "known_error": "In our tests on 28 metals, its plasma frequencies missed the measured ones by 13% in the median and were mostly too high, most of all in the magnets Fe and FeSn, at 1.7 and 2.6 times the measured."}, "notes": ["BoltzTraP2 interpolated the bands from 2576 irreducible k-points. The sums over the Fermi surface are at 300 K, without spin–orbit coupling. The plasma frequency is Drude's, unscreened. All electrons are taken to have one mean free path λ, which isn't calculated. Correlations that make electrons heavier are left out."], "structure": {"cell": {"a": 4.097, "b": 12.965, "c": 9.458}, "sites": [["Sr", "8f", 0, 0.139, 0.0654], ["Mg", "4c", 0, 0.4009, 0.25], ["Pt", "4c", 0, 0.772, 0.25]], "relaxed_in": "r²SCAN", "starting_structure": "a calculated one from the Open Quantum Materials Database"}, "values": {"plasma_frequency_eV": 3.05, "rms_fermi_velocity_1e5_m_per_s": 4.03, "resistivity_times_mean_free_path_1e-16_ohm_m2": 24.1, "lowest_plasma_frequency_eV": 2.96, "highest_plasma_frequency_eV": 3.17, "resistivity_times_mean_free_path_along_best_axis_1e-16_ohm_m2": 22.8, "resistivity_times_mean_free_path_along_worst_axis_1e-16_ohm_m2": 26.4}, "ground_state": {"method": "r²SCAN", "program": "dft", "energy_above_hull_meV_per_atom": 92, "magnetic_order": "none"}, "notes_on_the_results": {"notes": ["The plasma frequency is 3.17 eV along b, 3.03 along a and 2.96 along c, with a root mean square of 3.05. On their own k-mesh, these sums have 0.69 states per eV and atom at the Fermi level.", "The resistivity times λ is 22.8 × 10⁻¹⁶ Ω m² along a, 23.3 along b and 26.4 along c, with a harmonic mean of 24.1."]}, "run_times": {"this_property": ["r²SCAN single point with band energies (8 atoms, 240 k-points, bands at 66 k-points): 29 s on 4 vCPUs (Intel Xeon).", "r²SCAN single point with band energies, 9 runs (8 atoms, 240 k-points): from 10 s (bands at 396 k-points) to 51 s (bands at 1,288 k-points) on 16 vCPUs, summing to 3.7 min.", "BoltzTraP2, band interpolation and Boltzmann transport, 5 runs (8 atoms): from 3 s (5 bands, 66 irreducible k-points) to 39 s (6 bands, 2,576 irreducible k-points) on 4 vCPUs (Intel Xeon), summing to 62 s.", "Together these used 65 vCPU-minutes."]}}